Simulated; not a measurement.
{"material": "amorphous Tb₂Ti₂O₇ on GaN", "family": "amorphous insulators on GaN and silicon carbide", "design": {"channel": "GaN", "host": "Tb", "guest": "Ti", "share": 0.5, "nitrogen": 0}, "what": "one periodic stack of amorphous Tb₂Ti₂O₇ and GaN(0001), with two interfaces", "formula": "Ga120Tb20Ti20H18N120O79", "method": "Quenched from the melt with the learned potential PET-MAD, and partly relaxed in r²SCAN (our DFT code) with the channel's inner planes held. The barriers use this stack's line-up, HSE06 edges for the channel, and dielectric-dependent PBE0 edges for the vibrating glass. The channel is two mirrored halves, whose backs are capped with hydrogen and face each other across a gap.", "check_against_measurements": {"summary": "Barriers for holes were compared with 18 photoemission values from three groups, mostly of simple oxides on GaN. A change of insulator within one group's values was 0.63 eV off, against 1.03 eV for predicting no change, but among the metal oxides alone it was hardly better than predicting no change. Barriers for electrons failed the same check (1.6 eV off, no better than no change), and oxynitrides, the interface's own dipole and the other properties are unchecked.", "properties": {"barrier for holes": {"bar": "missed, with an error in a change of 0.63 eV, where 0.5 was allowed and predicting no change gives 1.03", "least_change_taken_as_resolved": "0.65 eV"}}, "failed": {"barrier for electrons": "an error in a change of 1.63 eV, against a bar of 0.50 and 1.60 for predicting no change"}}, "known_limit": "Against 12 measured cases on GaN and SiC, ten of this method's conduction edges were within about 0.8 eV, as often high as low. MgO's was about 3 eV too low, and that of an oxide of Al and Ti 1.5 eV too high. So a change in the barrier for electrons between insulators was no better than predicting none. Where our DFT code holds a lanthanide's 4f shell in the core, it uses pslibrary's PAW files with an added f projector. That projector was set by agreement with VASP, so a repeat in VASP isn't wholly independent.", "caveats": ["The learned potential treated Tb as Y. DFT has Tb with its 4f shell in the core, so the edges leave out any 4f levels.", "By our own rule, a cell is partly crystallised if its cations' strongest Bragg peak is over half a perfect crystal's. Glassy ones have 0.15 to 0.4 of it, and some lie between.", "The hybrid's gaps of these glasses can miss those of real films by about 2 eV either way. Silica's is 9.9 eV against a measured 8.9 (Afanas'ev and Stesmans, 2000), and MgO's barriers on GaN are 2.3 eV for holes and 0.1 for electrons, against a measured 1.2 and 2.8 (Supardan and colleagues, 2019)."], "against_photoemission": "This very pair wasn't compared. In the check's TiO₂ on GaN, the insulator's conduction edge over the channel's valence edge is 0.53 eV above one group's measured value, and the barrier for holes is 0.34 eV above one group's measured value. This design may miss by another amount.", "quench_ps": 13.8, "partly_crystallised": false, "strongest_bragg_peak_of_the_cations": 0.298, "barriers_ev": {"electrons": 0.84, "holes": 1.235}, "r2scan_gap_at_one_k_point_ev": 2.363, "largest_force_left_ev_angstrom": 0.037, "structure_from_learned_potential": {"lattice_angstrom": [[9.567, 5.524, 0.0], [-9.567, 5.524, 0.0], [0.0, 0.0, 45.376]], "sites_fractional": [["Ga", 0.0041, 0.5113, 0.6179], ["Ga", 0.1635, 0.8397, 0.6181], ["Ga", 0.0033, 0.0052, 0.6176], ["Ga", 0.1705, 0.3367, 0.6231], ["Ga", 0.3348, 0.6705, 0.618], ["Ga", 0.3401, 0.1757, 0.6187], ["Ga", 0.503, 0.5075, 0.6193], ["Ga", 0.6699, 0.8391, 0.6176], ["Ga", 0.5049, 0.0096, 0.6204], ["Ga", 0.6685, 0.3361, 0.6184], ["Ga", 0.8312, 0.6685, 0.6152], ["Ga", 0.8364, 0.1718, 0.6176], ["N", 0.1695, 0.6754, 0.6041], ["N", 0.3345, 0.0048, 0.6051], ["N", 0.1717, 0.1734, 0.605], ["N", 0.3341, 0.5024, 0.6051], ["N", 0.5029, 0.8407, 0.6053], ["N", 0.5048, 0.3418, 0.6047], ["N", 0.6663, 0.6717, 0.6032], ["N", 0.8361, 0.0047, 0.6038], ["N", 0.6687, 0.1703, 0.6039], ["N", 0.8335, 0.5016, 0.6036], ["N", 0.9986, 0.8366, 0.6032], ["N", 0.0064, 0.3424, 0.6059], ["Ga", 0.1671, 0.6678, 0.5611], ["Ga", 0.3338, 0.0007, 0.5617], ["Ga", 0.1679, 0.1686, 0.5618], ["Ga", 0.3328, 0.4993, 0.562], ["Ga", 0.5004, 0.8347, 0.5617], ["Ga", 0.5007, 0.3347, 0.5614], ["Ga", 0.6657, 0.6669, 0.5606], ["Ga", 0.8337, 0.0004, 0.561], ["Ga", 0.6666, 0.1666, 0.5612], ["Ga", 0.8331, 0.4993, 0.5607], ["Ga", 0.0004, 0.8342, 0.5605], ["Ga", 0.0021, 0.3348, 0.5621], ["N", 0.0, 0.5, 0.547], ["N", 0.1667, 0.8333, 0.547], ["N", 0.0, 0.0, 0.547], ["N", 0.1667, 0.3333, 0.547], ["N", 0.3333, 0.6667, 0.547], ["N", 0.3333, 0.1667, 0.547], ["N", 0.5, 0.5, 0.547], ["N", 0.6667, 0.8333, 0.547], ["N", 0.5, 0.0, 0.547], ["N", 0.6667, 0.3333, 0.547], ["N", 0.8333, 0.6667, 0.547], ["N", 0.8333, 0.1667, 0.547], ["Ga", 0.0, 0.5, 0.5039], ["Ga", 0.1667, 0.8333, 0.5039], ["Ga", 0.0, 0.0, 0.5039], ["Ga", 0.1667, 0.3333, 0.5039], ["Ga", 0.3333, 0.6667, 0.5039], ["Ga", 0.3333, 0.1667, 0.5039], ["Ga", 0.5, 0.5, 0.5039], ["Ga", 0.6667, 0.8333, 0.5039], ["Ga", 0.5, 0.0, 0.5039], ["Ga", 0.6667, 0.3333, 0.5039], ["Ga", 0.8333, 0.6667, 0.5039], ["Ga", 0.8333, 0.1667, 0.5039], ["N", 0.1667, 0.6667, 0.4898], ["N", 0.3333, 1.0, 0.4898], ["N", 0.1667, 0.1667, 0.4898], ["N", 0.3333, 0.5, 0.4898], ["N", 0.5, 0.8333, 0.4898], ["N", 0.5, 0.3333, 0.4898], ["N", 0.6667, 0.6667, 0.4898], ["N", 0.8333, 1.0, 0.4898], ["N", 0.6667, 0.1667, 0.4898], ["N", 0.8333, 0.5, 0.4898], ["N", 0.0, 0.8333, 0.4898], ["N", 1.0, 0.3333, 0.4898], ["Ga", 0.1667, 0.6667, 0.4466], ["Ga", 0.3333, 1.0, 0.4466], ["Ga", 0.1667, 0.1667, 0.4466], ["Ga", 0.3333, 0.5, 0.4466], ["Ga", 0.5, 0.8333, 0.4466], ["Ga", 0.5, 0.3333, 0.4466], ["Ga", 0.6667, 0.6667, 0.4466], ["Ga", 0.8333, 1.0, 0.4466], ["Ga", 0.6667, 0.1667, 0.4466], ["Ga", 0.8333, 0.5, 0.4466], ["Ga", 0.0, 0.8333, 0.4466], ["Ga", 1.0, 0.3333, 0.4466], ["N", 0.0, 0.5, 0.4325], ["N", 0.1667, 0.8333, 0.4325], ["N", 0.0, 0.0, 0.4325], ["N", 0.1667, 0.3333, 0.4325], ["N", 0.3333, 0.6667, 0.4325], ["N", 0.3333, 0.1667, 0.4325], ["N", 0.5, 0.5, 0.4325], ["N", 0.6667, 0.8333, 0.4325], ["N", 0.5, 0.0, 0.4325], ["N", 0.6667, 0.3333, 0.4325], ["N", 0.8333, 0.6667, 0.4325], ["N", 0.8333, 0.1667, 0.4325], ["Ga", 0.0, 0.5, 0.3894], ["Ga", 0.1667, 0.8333, 0.3894], ["Ga", 0.0, 0.0, 0.3894], ["Ga", 0.1667, 0.3333, 0.3894], ["Ga", 0.3333, 0.6667, 0.3894], ["Ga", 0.3333, 0.1667, 0.3894], ["Ga", 0.5, 0.5, 0.3894], ["Ga", 0.6667, 0.8333, 0.3894], ["Ga", 0.5, 0.0, 0.3894], ["Ga", 0.6667, 0.3333, 0.3894], ["Ga", 0.8333, 0.6667, 0.3894], ["Ga", 0.8333, 0.1667, 0.3894], ["N", 0.1667, 0.6667, 0.3753], ["N", 0.3333, 1.0, 0.3753], ["N", 0.1667, 0.1667, 0.3753], ["N", 0.3333, 0.5, 0.3753], ["N", 0.5, 0.8333, 0.3753], ["N", 0.5, 0.3333, 0.3753], ["N", 0.6667, 0.6667, 0.3753], ["N", 0.8333, 1.0, 0.3753], ["N", 0.6667, 0.1667, 0.3753], ["N", 0.8333, 0.5, 0.3753], ["N", 0.0, 0.8333, 0.3753], ["N", 1.0, 0.3333, 0.3753], ["H", 0.3333, 1.0, 0.3528], ["H", 0.1667, 0.1667, 0.3528], ["H", 0.3333, 0.5, 0.3528], ["H", 0.5, 0.8333, 0.3528], ["H", 0.6667, 0.6667, 0.3528], ["H", 0.6667, 0.1667, 0.3528], ["H", 0.8333, 0.5, 0.3528], ["H", 0.0, 0.8333, 0.3528], ["H", 1.0, 0.3333, 0.3528], ["Ga", 0.0005, 0.4973, 0.0021], ["Ga", 0.1665, 0.8303, 0.0004], ["Ga", 0.9992, 0.9952, 0.0009], ["Ga", 0.1665, 0.3332, 0.0016], ["Ga", 0.3358, 0.6657, 0.9996], ["Ga", 0.3323, 0.1648, 0.9999], ["Ga", 0.4988, 0.4955, 0.9999], ["Ga", 0.6677, 0.8331, 0.9994], ["Ga", 0.4979, 0.9944, 0.9972], ["Ga", 0.6699, 0.3301, 0.9983], ["Ga", 0.8356, 0.6636, 0.0015], ["Ga", 0.8344, 0.1663, 0.0007], ["N", 0.1686, 0.6648, 0.0144], ["N", 0.3337, 0.9985, 0.0132], ["N", 0.1663, 0.1653, 0.0142], ["N", 0.3355, 0.4999, 0.0146], ["N", 0.5009, 0.8324, 0.0137], ["N", 0.5026, 0.3306, 0.0131], ["N", 0.6663, 0.6637, 0.0131], ["N", 0.8335, 0.999, 0.0143], ["N", 0.6635, 0.1609, 0.0131], ["N", 0.8317, 0.4936, 0.015], ["N", 0.0015, 0.8308, 0.0153], ["N", 0.0002, 0.3312, 0.0153], ["Ga", 0.1674, 0.6668, 0.0573], ["Ga", 0.334, 0.9999, 0.0566], ["Ga", 0.1668, 0.1664, 0.0572], ["Ga", 0.334, 0.5006, 0.0573], ["Ga", 0.5003, 0.8339, 0.0567], ["Ga", 0.5009, 0.3331, 0.0567], ["Ga", 0.6665, 0.6665, 0.0568], ["Ga", 0.8332, 0.9998, 0.0571], ["Ga", 0.6656, 0.1656, 0.0565], ["Ga", 0.8326, 0.4985, 0.0575], ["Ga", 0.0006, 0.8331, 0.0577], ["Ga", 0.9999, 0.3328, 0.0579], ["N", 0.0, 0.5, 0.0713], ["N", 0.1667, 0.8333, 0.0713], ["N", 0.0, 0.0, 0.0713], ["N", 0.1667, 0.3333, 0.0713], ["N", 0.3333, 0.6667, 0.0713], ["N", 0.3333, 0.1667, 0.0713], ["N", 0.5, 0.5, 0.0713], ["N", 0.6667, 0.8333, 0.0713], ["N", 0.5, 0.0, 0.0713], ["N", 0.6667, 0.3333, 0.0713], ["N", 0.8333, 0.6667, 0.0713], ["N", 0.8333, 0.1667, 0.0713], ["Ga", 0.0, 0.5, 0.1145], ["Ga", 0.1667, 0.8333, 0.1145], ["Ga", 0.0, 0.0, 0.1145], ["Ga", 0.1667, 0.3333, 0.1145], ["Ga", 0.3333, 0.6667, 0.1145], ["Ga", 0.3333, 0.1667, 0.1145], ["Ga", 0.5, 0.5, 0.1145], ["Ga", 0.6667, 0.8333, 0.1145], ["Ga", 0.5, 0.0, 0.1145], ["Ga", 0.6667, 0.3333, 0.1145], ["Ga", 0.8333, 0.6667, 0.1145], ["Ga", 0.8333, 0.1667, 0.1145], ["N", 0.1667, 0.6667, 0.1286], ["N", 0.3333, 1.0, 0.1286], ["N", 0.1667, 0.1667, 0.1286], ["N", 0.3333, 0.5, 0.1286], ["N", 0.5, 0.8333, 0.1286], ["N", 0.5, 0.3333, 0.1286], ["N", 0.6667, 0.6667, 0.1286], ["N", 0.8333, 1.0, 0.1286], ["N", 0.6667, 0.1667, 0.1286], ["N", 0.8333, 0.5, 0.1286], ["N", 0.0, 0.8333, 0.1286], ["N", 1.0, 0.3333, 0.1286], ["Ga", 0.1667, 0.6667, 0.1717], ["Ga", 0.3333, 1.0, 0.1717], ["Ga", 0.1667, 0.1667, 0.1717], ["Ga", 0.3333, 0.5, 0.1717], ["Ga", 0.5, 0.8333, 0.1717], ["Ga", 0.5, 0.3333, 0.1717], ["Ga", 0.6667, 0.6667, 0.1717], ["Ga", 0.8333, 1.0, 0.1717], ["Ga", 0.6667, 0.1667, 0.1717], ["Ga", 0.8333, 0.5, 0.1717], ["Ga", 0.0, 0.8333, 0.1717], ["Ga", 1.0, 0.3333, 0.1717], ["N", 0.0, 0.5, 0.1858], ["N", 0.1667, 0.8333, 0.1858], ["N", 0.0, 0.0, 0.1858], ["N", 0.1667, 0.3333, 0.1858], ["N", 0.3333, 0.6667, 0.1858], ["N", 0.3333, 0.1667, 0.1858], ["N", 0.5, 0.5, 0.1858], ["N", 0.6667, 0.8333, 0.1858], ["N", 0.5, 0.0, 0.1858], ["N", 0.6667, 0.3333, 0.1858], ["N", 0.8333, 0.6667, 0.1858], ["N", 0.8333, 0.1667, 0.1858], ["Ga", 0.0, 0.5, 0.2289], ["Ga", 0.1667, 0.8333, 0.2289], ["Ga", 0.0, 0.0, 0.2289], ["Ga", 0.1667, 0.3333, 0.2289], ["Ga", 0.3333, 0.6667, 0.2289], ["Ga", 0.3333, 0.1667, 0.2289], ["Ga", 0.5, 0.5, 0.2289], ["Ga", 0.6667, 0.8333, 0.2289], ["Ga", 0.5, 0.0, 0.2289], ["Ga", 0.6667, 0.3333, 0.2289], ["Ga", 0.8333, 0.6667, 0.2289], ["Ga", 0.8333, 0.1667, 0.2289], ["N", 0.1667, 0.6667, 0.2431], ["N", 0.3333, 1.0, 0.2431], ["N", 0.1667, 0.1667, 0.2431], ["N", 0.3333, 0.5, 0.2431], ["N", 0.5, 0.8333, 0.2431], ["N", 0.5, 0.3333, 0.2431], ["N", 0.6667, 0.6667, 0.2431], ["N", 0.8333, 1.0, 0.2431], ["N", 0.6667, 0.1667, 0.2431], ["N", 0.8333, 0.5, 0.2431], ["N", 0.0, 0.8333, 0.2431], ["N", 1.0, 0.3333, 0.2431], ["H", 0.3333, 1.0, 0.2655], ["H", 0.1667, 0.1667, 0.2655], ["H", 0.3333, 0.5, 0.2655], ["H", 0.5, 0.8333, 0.2655], ["H", 0.6667, 0.6667, 0.2655], ["H", 0.6667, 0.1667, 0.2655], ["H", 0.8333, 0.5, 0.2655], ["H", 0.0, 0.8333, 0.2655], ["H", 1.0, 0.3333, 0.2655], ["O", 0.1922, 0.3409, 0.6634], ["O", 0.7093, 0.5972, 0.7555], ["O", 0.2213, 0.5207, 0.8131], ["Tb", 0.8467, 0.8312, 0.7529], ["O", 0.5165, 0.9538, 0.7503], ["Ti", 0.1603, 0.4878, 0.9337], ["O", 0.6854, 0.3114, 0.9575], ["O", 0.3137, 0.485, 0.9128], ["Tb", 0.0518, 0.2733, 0.8222], ["O", 0.3779, 0.3853, 0.7905], ["O", 0.7547, 0.8117, 0.9022], ["O", 0.6162, 0.5305, 0.8988], ["Tb", 0.5477, 0.669, 0.928], ["O", 0.8521, 0.1842, 0.9598], ["Tb", 0.3393, 0.5248, 0.6883], ["O", 0.867, 0.4525, 0.7555], ["Tb", 0.7848, 0.3591, 0.7977], ["O", 0.3728, 0.2675, 0.9071], ["Ti", 0.0689, 0.2806, 0.7322], ["O", 0.3448, 0.0329, 0.7083], ["Ti", 0.6833, 0.6935, 0.6797], ["O", 0.8747, 0.2955, 0.833], ["O", 0.0098, 0.3655, 0.9135], ["O", 0.2668, 0.3978, 0.732], ["O", 0.5705, 0.1524, 0.8152], ["O", 0.1637, 0.8161, 0.9592], ["O", 0.5274, 0.6328, 0.845], ["Tb", 0.3232, 0.8428, 0.6819], ["O", 0.4489, 0.7748, 0.9038], ["O", 0.6741, 0.839, 0.959], ["O", 0.9854, 0.7767, 0.9142], ["O", 0.137, 0.839, 0.6598], ["O", 0.4958, 0.0244, 0.661], ["O", 0.3258, 0.6728, 0.6582], ["Ti", 0.2848, 0.4539, 0.7722], ["Tb", 0.4736, 0.3628, 0.8638], ["Tb", 0.8521, 0.0077, 0.9338], ["O", 0.6419, 0.9576, 0.8447], ["O", 0.4761, 0.4737, 0.9583], ["O", 0.5487, 0.3607, 0.7087], ["Tb", 0.188, 0.0784, 0.6873], ["O", 0.9419, 0.0886, 0.8632], ["Ti", 0.6878, 0.4387, 0.7369], ["O", 0.857, 0.5333, 0.7069], ["O", 0.1184, 0.8813, 0.8276], ["O", 0.6592, 0.826, 0.7769], ["Tb", 0.5849, 0.5961, 0.7972], ["Ti", 0.5279, 0.7779, 0.7385], ["O", 0.989, 0.9748, 0.9611], ["Tb", 0.5745, 0.957, 0.7984], ["Ti", 0.9667, 0.679, 0.6798], ["Ti", 0.1158, 0.1605, 0.8791], ["O", 0.6574, 0.206, 0.713], ["O", 0.6662, 0.3145, 0.6591], ["Tb", 0.3093, 0.9756, 0.8591], ["Tb", 0.1524, 0.9862, 0.9292], ["O", 0.6009, 0.4092, 0.8217], ["O", 0.3287, 0.1578, 0.8298], ["Tb", 0.5089, 0.1656, 0.9253], ["Ti", 0.0311, 0.5705, 0.7353], ["O", 0.5243, 0.5467, 0.6598], ["Tb", 0.8635, 0.0242, 0.6863], ["Ti", 0.468, 0.2318, 0.8002], ["O", 0.99, 0.547, 0.6585], ["Ti", 0.7, 0.0985, 0.7379], ["Ti", 0.8066, 0.6351, 0.899], ["Ti", 0.0028, 0.6551, 0.94], ["O", 0.3709, 0.1938, 0.6598], ["O", 0.8578, 0.5082, 0.9132], ["O", 0.0585, 0.114, 0.7199], ["O", 0.5996, 0.3174, 0.7675], ["O", 0.3685, 0.739, 0.7186], ["O", 0.8165, 0.7592, 0.809], ["O", 0.8171, 0.6603, 0.6563], ["O", 0.7131, 0.9363, 0.7252], ["O", 0.0508, 0.0925, 0.8028], ["O", 0.0661, 0.8859, 0.7688], ["Tb", 0.7481, 0.8432, 0.8548], ["O", 0.6942, 0.8398, 0.6594], ["O", 0.0723, 0.4534, 0.7146], ["O", 0.3386, 0.848, 0.7983], ["O", 0.8824, 0.1993, 0.7178], ["O", 0.7551, 0.1532, 0.7748], ["O", 0.9826, 0.5915, 0.8133], ["O", 0.5618, 0.6669, 0.7117], ["O", 0.1833, 0.3588, 0.961], ["O", 0.1515, 0.6538, 0.7657], ["O", 0.1724, 0.6517, 0.9177], ["O", 0.3265, 0.0955, 0.7751], ["Ti", 0.1927, 0.6734, 0.8101], ["O", 0.8431, 0.1716, 0.6578], ["Tb", 0.2789, 0.8918, 0.7513], ["Ti", 0.518, 0.2038, 0.685], ["O", 0.1074, 0.7429, 0.7132], ["O", 0.4265, 0.631, 0.7679], ["O", 0.8531, 0.684, 0.8607], ["O", 0.4723, 0.9762, 0.9562], ["O", 0.007, 0.49, 0.9607], ["Ti", 0.9456, 0.7257, 0.8255], ["Tb", 0.3286, 0.5918, 0.8644], ["Tb", 0.7024, 0.1636, 0.8612], ["O", 0.0792, 0.3199, 0.7715], ["O", 0.3247, 0.1738, 0.9587], ["O", 0.2244, 0.3349, 0.8587], ["O", 0.8654, 0.6442, 0.9628], ["O", 0.722, 0.1836, 0.9101], ["O", 0.8523, 0.7947, 0.7039], ["Tb", 0.8579, 0.3405, 0.6848], ["O", 0.2475, 0.7274, 0.8491], ["O", 0.0915, 0.1559, 0.9183], ["Ti", 0.8417, 0.3196, 0.9354], ["O", 0.3431, 0.6704, 0.9587], ["Ti", 0.35, 0.8136, 0.9307], ["Ti", 0.321, 0.3356, 0.9383], ["Ti", 0.1588, 0.0215, 0.7976], ["O", 0.5184, 0.1831, 0.8748], ["O", 0.159, 0.0231, 0.8793], ["O", 0.0159, 0.0142, 0.6578], ["O", 0.3295, 0.9532, 0.909]]}, "structure_after_r2scan": {"lattice_angstrom": [[9.567, 5.524, 0.0], [-9.567, 5.524, 0.0], [0.0, 0.0, 45.376]], "sites_fractional": [["Ga", 0.0027, 0.5078, 0.6175], ["Ga", 0.1617, 0.8348, 0.6164], ["Ga", 0.0059, 0.0051, 0.6196], ["Ga", 0.1721, 0.3353, 0.6227], ["Ga", 0.3337, 0.6698, 0.6178], ["Ga", 0.3399, 0.1734, 0.6174], ["Ga", 0.5017, 0.5057, 0.6195], ["Ga", 0.6697, 0.8374, 0.6176], ["Ga", 0.5043, 0.0082, 0.62], ["Ga", 0.6674, 0.3349, 0.6181], ["Ga", 0.8305, 0.6679, 0.6154], ["Ga", 0.8362, 0.1695, 0.6179], ["N", 0.1678, 0.6711, 0.6032], ["N", 0.3337, 0.0019, 0.6046], ["N", 0.1711, 0.1718, 0.6049], ["N", 0.3336, 0.5017, 0.6051], ["N", 0.503, 0.8395, 0.6052], ["N", 0.5049, 0.3416, 0.6041], ["N", 0.6654, 0.67, 0.6033], ["N", 0.838, 0.0031, 0.6044], ["N", 0.669, 0.1692, 0.6038], ["N", 0.8331, 0.5013, 0.6035], ["N", 0.9973, 0.8368, 0.6034], ["N", 0.0068, 0.3399, 0.606], ["Ga", 0.1668, 0.667, 0.5607], ["Ga", 0.3339, 0.0004, 0.5614], ["Ga", 0.1671, 0.1679, 0.5618], ["Ga", 0.3328, 0.4992, 0.562], ["Ga", 0.5005, 0.8347, 0.5617], ["Ga", 0.5011, 0.3352, 0.5612], ["Ga", 0.6656, 0.6667, 0.5607], ["Ga", 0.8344, 0.0003, 0.5614], ["Ga", 0.6667, 0.1666, 0.5612], ["Ga", 0.833, 0.4995, 0.5608], ["Ga", 0.9997, 0.8346, 0.5607], ["Ga", 0.0021, 0.3345, 0.5622], ["N", 0.0, 0.5, 0.547], ["N", 0.1667, 0.8333, 0.547], ["N", 0.0, 0.0, 0.547], ["N", 0.1667, 0.3333, 0.547], ["N", 0.3333, 0.6667, 0.547], ["N", 0.3333, 0.1667, 0.547], ["N", 0.5, 0.5, 0.547], ["N", 0.6667, 0.8333, 0.547], ["N", 0.5, 0.0, 0.547], ["N", 0.6667, 0.3333, 0.547], ["N", 0.8333, 0.6667, 0.547], ["N", 0.8333, 0.1667, 0.547], ["Ga", 0.0, 0.5, 0.5039], ["Ga", 0.1667, 0.8333, 0.5039], ["Ga", 0.0, 0.0, 0.5039], ["Ga", 0.1667, 0.3333, 0.5039], ["Ga", 0.3333, 0.6667, 0.5039], ["Ga", 0.3333, 0.1667, 0.5039], ["Ga", 0.5, 0.5, 0.5039], ["Ga", 0.6667, 0.8333, 0.5039], ["Ga", 0.5, 0.0, 0.5039], ["Ga", 0.6667, 0.3333, 0.5039], ["Ga", 0.8333, 0.6667, 0.5039], ["Ga", 0.8333, 0.1667, 0.5039], ["N", 0.1667, 0.6667, 0.4898], ["N", 0.3333, 1.0, 0.4898], ["N", 0.1667, 0.1667, 0.4898], ["N", 0.3333, 0.5, 0.4898], ["N", 0.5, 0.8333, 0.4898], ["N", 0.5, 0.3333, 0.4898], ["N", 0.6667, 0.6667, 0.4898], ["N", 0.8333, 1.0, 0.4898], ["N", 0.6667, 0.1667, 0.4898], ["N", 0.8333, 0.5, 0.4898], ["N", 0.0, 0.8333, 0.4898], ["N", 1.0, 0.3333, 0.4898], ["Ga", 0.1667, 0.6667, 0.4466], ["Ga", 0.3333, 1.0, 0.4466], ["Ga", 0.1667, 0.1667, 0.4466], ["Ga", 0.3333, 0.5, 0.4466], ["Ga", 0.5, 0.8333, 0.4466], ["Ga", 0.5, 0.3333, 0.4466], ["Ga", 0.6667, 0.6667, 0.4466], ["Ga", 0.8333, 1.0, 0.4466], ["Ga", 0.6667, 0.1667, 0.4466], ["Ga", 0.8333, 0.5, 0.4466], ["Ga", 0.0, 0.8333, 0.4466], ["Ga", 1.0, 0.3333, 0.4466], ["N", 0.0, 0.5, 0.4325], ["N", 0.1667, 0.8333, 0.4325], ["N", 0.0, 0.0, 0.4325], ["N", 0.1667, 0.3333, 0.4325], ["N", 0.3333, 0.6667, 0.4325], ["N", 0.3333, 0.1667, 0.4325], ["N", 0.5, 0.5, 0.4325], ["N", 0.6667, 0.8333, 0.4325], ["N", 0.5, 0.0, 0.4325], ["N", 0.6667, 0.3333, 0.4325], ["N", 0.8333, 0.6667, 0.4325], ["N", 0.8333, 0.1667, 0.4325], ["Ga", 0.0, 0.5, 0.3894], ["Ga", 0.1667, 0.8333, 0.3894], ["Ga", 0.0, 0.0, 0.3894], ["Ga", 0.1667, 0.3333, 0.3894], ["Ga", 0.3333, 0.6667, 0.3894], ["Ga", 0.3333, 0.1667, 0.3894], ["Ga", 0.5, 0.5, 0.3894], ["Ga", 0.6667, 0.8333, 0.3894], ["Ga", 0.5, 0.0, 0.3894], ["Ga", 0.6667, 0.3333, 0.3894], ["Ga", 0.8333, 0.6667, 0.3894], ["Ga", 0.8333, 0.1667, 0.3894], ["N", 0.1667, 0.6667, 0.3753], ["N", 0.3333, 1.0, 0.3753], ["N", 0.1667, 0.1667, 0.3753], ["N", 0.3333, 0.5, 0.3753], ["N", 0.5, 0.8333, 0.3753], ["N", 0.5, 0.3333, 0.3753], ["N", 0.6667, 0.6667, 0.3753], ["N", 0.8333, 1.0, 0.3753], ["N", 0.6667, 0.1667, 0.3753], ["N", 0.8333, 0.5, 0.3753], ["N", 0.0, 0.8333, 0.3753], ["N", 1.0, 0.3333, 0.3753], ["H", 0.3333, 1.0, 0.3528], ["H", 0.1667, 0.1667, 0.3528], ["H", 0.3333, 0.5, 0.3528], ["H", 0.5, 0.8333, 0.3528], ["H", 0.6667, 0.6667, 0.3528], ["H", 0.6667, 0.1667, 0.3528], ["H", 0.8333, 0.5, 0.3528], ["H", 0.0, 0.8333, 0.3528], ["H", 1.0, 0.3333, 0.3528], ["Ga", 0.9984, 0.4963, 0.0019], ["Ga", 0.1641, 0.8289, 0.9998], ["Ga", 0.9966, 0.9939, 0.0008], ["Ga", 0.1646, 0.3318, 0.0015], ["Ga", 0.3334, 0.6646, 0.9995], ["Ga", 0.3299, 0.1636, 0.0], ["Ga", 0.4974, 0.4949, 0.0001], ["Ga", 0.665, 0.8312, 0.9996], ["Ga", 0.4953, 0.993, 0.9971], ["Ga", 0.6675, 0.3289, 0.9984], ["Ga", 0.834, 0.6626, 0.0014], ["Ga", 0.832, 0.1652, 0.0008], ["N", 0.1666, 0.6639, 0.0142], ["N", 0.3314, 0.9972, 0.0131], ["N", 0.1641, 0.1642, 0.0142], ["N", 0.3337, 0.4989, 0.0144], ["N", 0.4984, 0.8313, 0.0137], ["N", 0.5006, 0.3297, 0.0131], ["N", 0.665, 0.6627, 0.0133], ["N", 0.8312, 0.998, 0.0142], ["N", 0.6613, 0.1597, 0.0132], ["N", 0.8302, 0.4927, 0.0149], ["N", 0.0, 0.8297, 0.0151], ["N", 0.9986, 0.3304, 0.0151], ["Ga", 0.1671, 0.6668, 0.0572], ["Ga", 0.3335, 0.9996, 0.0565], ["Ga", 0.1664, 0.1662, 0.0572], ["Ga", 0.3337, 0.5006, 0.0573], ["Ga", 0.4998, 0.8337, 0.0566], ["Ga", 0.5006, 0.3329, 0.0567], ["Ga", 0.6663, 0.6664, 0.0568], ["Ga", 0.8329, 0.9998, 0.0571], ["Ga", 0.6652, 0.1653, 0.0565], ["Ga", 0.8324, 0.4985, 0.0575], ["Ga", 0.0005, 0.8331, 0.0575], ["Ga", 0.9998, 0.3328, 0.0578], ["N", 0.0, 0.5, 0.0713], ["N", 0.1667, 0.8333, 0.0713], ["N", 0.0, 0.0, 0.0713], ["N", 0.1667, 0.3333, 0.0713], ["N", 0.3333, 0.6667, 0.0713], ["N", 0.3333, 0.1667, 0.0713], ["N", 0.5, 0.5, 0.0713], ["N", 0.6667, 0.8333, 0.0713], ["N", 0.5, 0.0, 0.0713], ["N", 0.6667, 0.3333, 0.0713], ["N", 0.8333, 0.6667, 0.0713], ["N", 0.8333, 0.1667, 0.0713], ["Ga", 0.0, 0.5, 0.1145], ["Ga", 0.1667, 0.8333, 0.1145], ["Ga", 0.0, 0.0, 0.1145], ["Ga", 0.1667, 0.3333, 0.1145], ["Ga", 0.3333, 0.6667, 0.1145], ["Ga", 0.3333, 0.1667, 0.1145], ["Ga", 0.5, 0.5, 0.1145], ["Ga", 0.6667, 0.8333, 0.1145], ["Ga", 0.5, 0.0, 0.1145], ["Ga", 0.6667, 0.3333, 0.1145], ["Ga", 0.8333, 0.6667, 0.1145], ["Ga", 0.8333, 0.1667, 0.1145], ["N", 0.1667, 0.6667, 0.1286], ["N", 0.3333, 1.0, 0.1286], ["N", 0.1667, 0.1667, 0.1286], ["N", 0.3333, 0.5, 0.1286], ["N", 0.5, 0.8333, 0.1286], ["N", 0.5, 0.3333, 0.1286], ["N", 0.6667, 0.6667, 0.1286], ["N", 0.8333, 1.0, 0.1286], ["N", 0.6667, 0.1667, 0.1286], ["N", 0.8333, 0.5, 0.1286], ["N", 0.0, 0.8333, 0.1286], ["N", 1.0, 0.3333, 0.1286], ["Ga", 0.1667, 0.6667, 0.1717], ["Ga", 0.3333, 1.0, 0.1717], ["Ga", 0.1667, 0.1667, 0.1717], ["Ga", 0.3333, 0.5, 0.1717], ["Ga", 0.5, 0.8333, 0.1717], ["Ga", 0.5, 0.3333, 0.1717], ["Ga", 0.6667, 0.6667, 0.1717], ["Ga", 0.8333, 1.0, 0.1717], ["Ga", 0.6667, 0.1667, 0.1717], ["Ga", 0.8333, 0.5, 0.1717], ["Ga", 0.0, 0.8333, 0.1717], ["Ga", 1.0, 0.3333, 0.1717], ["N", 0.0, 0.5, 0.1858], ["N", 0.1667, 0.8333, 0.1858], ["N", 0.0, 0.0, 0.1858], ["N", 0.1667, 0.3333, 0.1858], ["N", 0.3333, 0.6667, 0.1858], ["N", 0.3333, 0.1667, 0.1858], ["N", 0.5, 0.5, 0.1858], ["N", 0.6667, 0.8333, 0.1858], ["N", 0.5, 0.0, 0.1858], ["N", 0.6667, 0.3333, 0.1858], ["N", 0.8333, 0.6667, 0.1858], ["N", 0.8333, 0.1667, 0.1858], ["Ga", 0.0, 0.5, 0.2289], ["Ga", 0.1667, 0.8333, 0.2289], ["Ga", 0.0, 0.0, 0.2289], ["Ga", 0.1667, 0.3333, 0.2289], ["Ga", 0.3333, 0.6667, 0.2289], ["Ga", 0.3333, 0.1667, 0.2289], ["Ga", 0.5, 0.5, 0.2289], ["Ga", 0.6667, 0.8333, 0.2289], ["Ga", 0.5, 0.0, 0.2289], ["Ga", 0.6667, 0.3333, 0.2289], ["Ga", 0.8333, 0.6667, 0.2289], ["Ga", 0.8333, 0.1667, 0.2289], ["N", 0.1667, 0.6667, 0.2431], ["N", 0.3333, 1.0, 0.2431], ["N", 0.1667, 0.1667, 0.2431], ["N", 0.3333, 0.5, 0.2431], ["N", 0.5, 0.8333, 0.2431], ["N", 0.5, 0.3333, 0.2431], ["N", 0.6667, 0.6667, 0.2431], ["N", 0.8333, 1.0, 0.2431], ["N", 0.6667, 0.1667, 0.2431], ["N", 0.8333, 0.5, 0.2431], ["N", 0.0, 0.8333, 0.2431], ["N", 1.0, 0.3333, 0.2431], ["H", 0.3333, 1.0, 0.2655], ["H", 0.1667, 0.1667, 0.2655], ["H", 0.3333, 0.5, 0.2655], ["H", 0.5, 0.8333, 0.2655], ["H", 0.6667, 0.6667, 0.2655], ["H", 0.6667, 0.1667, 0.2655], ["H", 0.8333, 0.5, 0.2655], ["H", 0.0, 0.8333, 0.2655], ["H", 1.0, 0.3333, 0.2655], ["O", 0.2005, 0.3346, 0.6635], ["O", 0.7005, 0.5949, 0.755], ["O", 0.2113, 0.5179, 0.813], ["Tb", 0.8373, 0.8334, 0.7541], ["O", 0.5012, 0.9505, 0.7498], ["Ti", 0.1524, 0.4841, 0.9337], ["O", 0.6798, 0.3097, 0.9576], ["O", 0.3059, 0.4805, 0.9129], ["Tb", 0.0408, 0.2681, 0.8219], ["O", 0.3618, 0.3772, 0.7901], ["O", 0.745, 0.8061, 0.9017], ["O", 0.6055, 0.5261, 0.8981], ["Tb", 0.5386, 0.6662, 0.9276], ["O", 0.8443, 0.1807, 0.9599], ["Tb", 0.334, 0.5335, 0.689], ["O", 0.8522, 0.4425, 0.7545], ["Tb", 0.7709, 0.3586, 0.7979], ["O", 0.3596, 0.26, 0.9075], ["Ti", 0.0486, 0.276, 0.7336], ["O", 0.3352, 0.0439, 0.7061], ["Ti", 0.6772, 0.6894, 0.6802], ["O", 0.8641, 0.2928, 0.8325], ["O", 0.0023, 0.362, 0.9136], ["O", 0.2487, 0.3818, 0.7311], ["O", 0.5574, 0.1488, 0.815], ["O", 0.1578, 0.8127, 0.9586], ["O", 0.5158, 0.6318, 0.8442], ["Tb", 0.3132, 0.8473, 0.6816], ["O", 0.4383, 0.7715, 0.9037], ["O", 0.6662, 0.8328, 0.9593], ["O", 0.9778, 0.7736, 0.9135], ["O", 0.1253, 0.8132, 0.6568], ["O", 0.493, 0.0239, 0.6605], ["O", 0.3193, 0.6747, 0.6577], ["Ti", 0.2716, 0.447, 0.7715], ["Tb", 0.4578, 0.3547, 0.8633], ["Tb", 0.841, 0.0026, 0.9338], ["O", 0.6272, 0.9529, 0.8448], ["O", 0.4734, 0.4738, 0.9585], ["O", 0.538, 0.3594, 0.7076], ["Tb", 0.206, 0.1507, 0.6888], ["O", 0.9336, 0.0831, 0.8598], ["Ti", 0.6764, 0.4359, 0.7358], ["O", 0.847, 0.5306, 0.7063], ["O", 0.1045, 0.8788, 0.8279], ["O", 0.6422, 0.8195, 0.7768], ["Tb", 0.5712, 0.5895, 0.7962], ["Ti", 0.5167, 0.7763, 0.7382], ["O", 0.9819, 0.9721, 0.9611], ["Tb", 0.5598, 0.9531, 0.7984], ["Ti", 0.9666, 0.6707, 0.678], ["Ti", 0.102, 0.1531, 0.8781], ["O", 0.6442, 0.2025, 0.7128], ["O", 0.6621, 0.3117, 0.6585], ["Tb", 0.3006, 0.9705, 0.8586], ["Tb", 0.1443, 0.9856, 0.9287], ["O", 0.5887, 0.4055, 0.821], ["O", 0.3161, 0.1539, 0.8292], ["Tb", 0.5003, 0.1626, 0.9254], ["Ti", 0.0165, 0.5642, 0.735], ["O", 0.5163, 0.5457, 0.6597], ["Tb", 0.8567, 0.0154, 0.6874], ["Ti", 0.4555, 0.2275, 0.7993], ["O", 0.9825, 0.532, 0.6581], ["Ti", 0.6846, 0.0949, 0.738], ["Ti", 0.7965, 0.632, 0.8986], ["Ti", 0.9939, 0.6517, 0.9394], ["O", 0.3743, 0.1965, 0.6574], ["O", 0.8501, 0.506, 0.913], ["O", 0.0388, 0.1086, 0.7226], ["O", 0.5845, 0.3148, 0.7669], ["O", 0.3563, 0.7366, 0.7179], ["O", 0.8029, 0.7571, 0.8089], ["O", 0.8165, 0.6621, 0.6566], ["O", 0.6974, 0.9338, 0.7255], ["O", 0.0379, 0.0886, 0.7995], ["O", 0.0542, 0.8764, 0.7695], ["Tb", 0.7325, 0.8343, 0.8538], ["O", 0.6918, 0.8362, 0.659], ["O", 0.0609, 0.4482, 0.7144], ["O", 0.3237, 0.8426, 0.7975], ["O", 0.8665, 0.1932, 0.718], ["O", 0.7399, 0.1482, 0.775], ["O", 0.9694, 0.5885, 0.8126], ["O", 0.5488, 0.6652, 0.7113], ["O", 0.1768, 0.3518, 0.9607], ["O", 0.1362, 0.6483, 0.7654], ["O", 0.164, 0.6467, 0.9174], ["O", 0.3132, 0.0901, 0.7744], ["Ti", 0.1791, 0.668, 0.8095], ["O", 0.8437, 0.1681, 0.6578], ["Tb", 0.2631, 0.8873, 0.7503], ["Ti", 0.5079, 0.1964, 0.6839], ["O", 0.0978, 0.7368, 0.7123], ["O", 0.4125, 0.6216, 0.7663], ["O", 0.8407, 0.6769, 0.8601], ["O", 0.4657, 0.9734, 0.9562], ["O", 0.0006, 0.4875, 0.9606], ["Ti", 0.9338, 0.7232, 0.8249], ["Tb", 0.3155, 0.5874, 0.8641], ["Tb", 0.6919, 0.16, 0.861], ["O", 0.0659, 0.3239, 0.7722], ["O", 0.3195, 0.1722, 0.959], ["O", 0.2136, 0.3299, 0.8584], ["O", 0.8591, 0.6437, 0.9625], ["O", 0.7142, 0.1811, 0.91], ["O", 0.832, 0.7968, 0.7051], ["Tb", 0.8448, 0.3326, 0.6848], ["O", 0.2354, 0.7242, 0.8485], ["O", 0.0684, 0.1421, 0.9168], ["Ti", 0.8337, 0.3154, 0.9356], ["O", 0.3356, 0.6664, 0.9585], ["Ti", 0.3401, 0.811, 0.9308], ["Ti", 0.3189, 0.3367, 0.9389], ["Ti", 0.1471, 0.0175, 0.7972], ["O", 0.5077, 0.1806, 0.8747], ["O", 0.1522, 0.021, 0.8788], ["O", 0.0297, 0.0241, 0.6601], ["O", 0.3213, 0.9495, 0.9087]]}, "definitions": "The barrier for holes is the channel's valence edge less the insulator's, and that for electrons is the insulator's conduction edge less the channel's. By our own rule, the glass's valence edge passes over one filled level for every 20 anions, which in oxides usually puts it 0.2 to 0.7 eV under the highest, and with nitrogen can put it further. Its conduction edge passes over up to as many empty levels that are spread over fewer than ten atoms.", "run_times": ["r²SCAN and HSE06 on the channel's crystal in our DFT code (4 atoms): 11 s on 16 vCPUs (Intel Xeon).", "melt, quench and vibrations of the glass with PET-MAD, 6 runs (99 atoms): 1,045 to 2,031 s each on 4 vCPUs (AMD EPYC, Intel Xeon).", "r²SCAN relaxation of the glass in our DFT code, 6 runs (99 atoms): 206 to 1,854 s each on 16 vCPUs (Intel Xeon).", "levels of the glass in our DFT code, once with HSE06 and twice with dielectric-dependent PBE0, 6 runs (99 atoms): 380 to 604 s each on 16 vCPUs (Intel Xeon).", "melt and quench of the insulator on the channel with PET-MAD, 10 runs (287 atoms): 563 to 1,709 s each on 16 vCPUs (AMD EPYC, Intel Xeon).", "r²SCAN relaxation of the stack in our DFT code, 10 runs (377 atoms): 482 to 1,513 s each on 16 vCPUs (Intel Xeon)."]}